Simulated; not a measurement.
{"formula": "CrFe4Rh", "space_group": "F-43m", "property": "relaxed structure and formation energy", "method": {"name": "r²SCAN", "program": "dft", "known_error": "On magnetic metals in our tests, it missed measured formation enthalpies by 0.08 eV per atom and volumes by 2% on average. Its competing phases and elements may have used any of our builds. Put on one zero, their energies agreed within 0.13 meV per atom in nine of ten, but about one magnetic run in fifty ended in another state."}, "notes": ["A learned potential took the relaxation's first steps, and DFT finished it. No distortion of lower symmetry was looked for, except any that an order of spins or orbitals brings, so the crystal may be unstable against one.", "The hull is built from a list of measured and predicted phases of these elements, in the same method. Most of those were relaxed by a learned potential and then loosely by DFT, which in a few left the potential's cell as it was.", "In our tests the cohesive energies of 22 transition metals missed by 0.4 eV per atom on average, and a compound carries its elements' errors in proportion.", "The states at the Fermi level are averaged over about 0.1 eV.", "The formation energy is relative to antiferromagnetic bcc Cr, ferromagnetic bcc Fe and fcc Rh.", "Our list of phases has no other structure of this formula, so none was compared.", "r²SCAN puts the magnetic metals Cr, Fe and Co too low in energy beside many of their compounds, so one that has been made can seem unstable, most of all where that element is among its competing phases. In our tests, the formation energies of CoSb, Co₂P, Zr₂Co, HfCo₂, FeGe, FeSi and Cr₃Si lay about 0.1 to 0.2 eV per atom above measured ones, but those of Pt's alloys with Cr or Fe (CrPt₃, FePt, FePt₃ and Fe₃Pt) lay about as far below.", "r²SCAN can give a metal moments that are too large, or that the real one lacks, and can choose the wrong order."], "structure": {"cell": {"a": 6.733}, "sites": [["Cr", "4a", 0, 0, 0], ["Fe", "16e", 0.6246, 0.6246, 0.6246], ["Rh", "4c", 0.25, 0.25, 0.25]], "relaxed_in": "r²SCAN", "before_relaxation": {"source": "a calculated one from the Alexandria database", "space_group": "F-43m", "cell": {"a": 6.634}, "sites": [["Cr", "4a", 0, 0, 0], ["Fe", "16e", 0.6248, 0.6248, 0.6248], ["Rh", "4c", 0.25, 0.25, 0.25]]}}, "values": {"formation_energy_eV_per_atom": 0.024, "energy_above_hull_meV_per_atom": 134, "cohesive_energy_eV_per_atom": 4.57, "band_gap_eV": 0.0, "states_at_fermi_level_per_eV_per_atom": 0.51, "unenhanced_sommerfeld_coefficient_mJ_per_K2_per_mol_of_atoms": 1.19, "density_g_per_cm3": 8.23, "volume_Å3_per_atom": 12.72, "magnetic_order": "ferrimagnetic", "kind_of_order_is_decided_in_this_method": true, "net_moment_μB_per_formula_unit": 7.66, "dimensions_of_bonding": 3, "is_polar": false, "nearest_neighbours_Å": {"Fe–Fe": 2.37, "Cr–Fe": 2.79, "Fe–Rh": 2.79}, "neighbours": {"Cr": "12 Fe at 2.79 Å and 4 Rh at 2.92 Å", "Fe": "6 Fe (3 at 2.37 and 3 at 2.39 Å), 3 Rh at 2.79 Å and 3 Cr at 2.79 Å [icosahedron]", "Rh": "12 Fe at 2.79 Å and 4 Cr at 2.92 Å"}, "lowest_mixture_of_other_formulas": [{"formula": "Fe3Rh", "space_group": "P4/mmm", "share_of_atoms": 0.667, "formation_energy_eV_per_atom": -0.165, "structure_is_from": "Alexandria"}, {"formula": "Cr", "share_of_atoms": 0.167}, {"formula": "Fe", "share_of_atoms": 0.167}], "energy_above_that_mixture_meV_per_atom": 134}, "run_times": {"relaxation_and_ground_state": ["The learned potential PET-OMat, first guess at the structure, which DFT may not use (6 atoms): 7 s on 4 vCPUs (AMD EPYC).", "r²SCAN single point, 14 runs (spin-polarised): from 8 s (6 atoms, 5×5×5 k-mesh) to 45 s (12 atoms, 216 k-points, light settings) on 4 vCPUs (Intel Xeon), summing to 4.8 min.", "r²SCAN single point (12 atoms, 216 k-points, spin-polarised, light settings): 21 s on 16 vCPUs (Intel Xeon).", "r²SCAN relaxation, 2 runs (6 atoms, 8×8×8 k-mesh, spin-polarised): 20 s (5 steps) and 23 s (6 steps) on 4 vCPUs (Intel Xeon).", "r²SCAN relaxation (6 atoms, 8×8×8 k-mesh, spin-polarised, 9 steps): 38 s on 16 vCPUs (Intel Xeon).", "r²SCAN single point with band energies (6 atoms, 11×11×11 k-mesh, bands at 108 k-points, spin-polarised): 33 s on 4 vCPUs (Intel Xeon).", "Together these used 41 vCPU-minutes."]}}